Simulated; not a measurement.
{"formula": "AlF3", "space_group": "Pm-3m", "property": "Bader charges", "method": {"name": "r²SCAN, with Bader's analysis of the density", "program": "our DFT code", "known_error": "In our tests on over 100 crystals, our DFT code's and VASP's mean charges of an element differed by 0.01 e in the median, and by about 0.3 e at most, in perchlorates, where our DFT code's match a calculation with all the electrons."}, "notes": ["A Bader charge is not an oxidation state: in a salt it's usually smaller, and in an alloy it also counts how the atoms share the space.", "Our own script averages the atoms' charges, and gives any maximum of the density on a bond between two like atoms of a non-metal or metalloid to those atoms.", "The remaining notes are on the crystal's structure and ground state.", "A real form can lie above another if it is made at high pressure or temperature. DFT can also misrank two forms, as r²SCAN puts rutile above anatase, and hcp Co above bcc.", "The gap of a halide in r²SCAN is typically 25 to 35% too narrow, by our tests."], "structure": {"cell": {"a": 3.596}, "sites": [["Al", "1a", 0, 0, 0], ["F", "3d", 0.5, 0, 0]], "relaxed_in": "r²SCAN", "starting_structure": "a calculated one from the Materials Project"}, "values": {"mean_charges_e": {"Al": 2.66, "F": -0.89}, "mean_basin_volumes_Å3": {"Al": 3.0, "F": 13.9}}, "ground_state": {"method": "r²SCAN", "program": "our DFT code", "energy_above_hull_meV_per_atom": 10, "magnetic_order": "none"}, "notes_on_the_results": {"notes": ["The basins leave out 4% of the cell, where the density is under 0.001 electrons per bohr³.", "The remaining notes are on the crystal's structure and ground state.", "The crystal's relaxation began in space group P321 with 12 atoms in the primitive cell, and ended within 0.03 Å of the higher symmetry of space group Pm-3m.", "The crystal lies 10 meV per atom above another structure of this formula, a measured one (COD 1000467) in space group R-3c."]}, "run_times": {"this_property": ["Our DFT code, r²SCAN single point with Bader charges (4 atoms, 864 k-points): 6 s on 4 vCPUs (Intel Xeon)."]}}